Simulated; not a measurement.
{"formula": "Pt8Zn2Al", "space_group": "C2/m", "property": "optical response and colour of a metal", "method": {"name": "r²SCAN", "program": "dft", "known_error": "In our tests on 21 metals, its reflectance near 633 nm missed the measured one by 4 percentage points in the median, but by 19 to 28 in copper, TiN and AuAl₂, and in an earlier test by 38 in VN."}, "notes": ["The spectrum is that of independent particles, without local fields or spin–orbit coupling. The free electrons' damping isn't calculated, but taken as 0.1 eV. The transitions between bands are smeared by 0.1 eV, and their lifetimes, which would smooth peaks and dips, are left out.", "A reflectance is a flat surface's at normal incidence, and the colour is that of its mirror reflection in daylight. They and ε are means over polarisations. The film is free-standing and has that mean ε, and the sunlight is AM1.5G. The sphere is far smaller than the wavelength, and a value for a range is a mean over photon energy.", "The lowest plasmon is taken as the first energy at which ε₁ rises through zero with an ε₂ under 2, or under 5 if that zero is sharp."], "values": {"unscreened_plasma_energy_of_free_electrons_eV": 3.5, "least_unscreened_plasma_energy_over_polarisations_eV": 3.31, "polarisation_of_plasmon_and_onset": "in the direction in which the crystal conducts best", "lowest_plasmon_eV": null, "interband_onset_eV": null, "reflectance_percent": {"450 nm": 60, "550 nm": 64, "633 nm": 65, "650 nm": 65}, "permittivity_at_633_nm": {"ε1": -8.4, "ε2": 27}, "interband_ε2": {"0.5 eV": 89, "0.75 eV": 64, "1 eV": 50, "1.25 eV": 46, "1.5 eV": 39, "2 eV": 27, "3 eV": 13, "5 eV": 5.7}, "plasmonic_quality_−ε1/ε2_at_633_nm": 0.31, "colour_CIELAB": {"L*": 84, "a*": 0, "b*": 3, "C*": 3}, "sunlight_absorbed_by_an_opaque_piece_percent": 34, "daylight_through_a_10_nm_film_percent": 18, "width_of_hyperbolic_range_eV": 0.0, "absorption_of_a_small_sphere_in_water_um2_per_um3": {"400 to 700 nm": 14, "700 to 1350 nm": 3.5}, "mean_interband_ε2_from_800_to_2500_nm": 55}, "structure": {"cell": {"a": 13.824, "b": 3.986, "c": 6.169, "beta": 106.58}, "sites": [["Pt", "4i", 0.0956, 0, 0.4513], ["Pt", "4i", 0.178, 0, 0.9227], ["Pt", "4i", 0.36, 0, 0.8069], ["Pt", "4i", 0.4537, 0, 0.2739], ["Zn", "4i", 0.275, 0, 0.3568], ["Al", "2a", 0, 0, 0]], "relaxed_in": "r²SCAN", "starting_structure": "a calculated one from the Alexandria database"}, "ground_state": {"method": "r²SCAN", "program": "dft", "energy_above_hull_meV_per_atom": 68, "magnetic_order": "none"}, "notes_on_the_results": {"notes": ["The free electrons' plasma energy is 3.50 eV (3.8 at 5° from a, 3.4 along b and 3.3 nearly perpendicular to the ab plane). The plasmon is given for light polarised in the direction in which the crystal conducts best. That polarisation's ε₁ first rises through zero at 5.08 eV, but with an ε₂ of 5.6 that is too damped to count as a plasmon. That polarisation has no plasmon up to 24 eV.", "For light polarised in the direction in which the crystal conducts best, the ε₂ of the transitions between bands is already over 1 at 0.3 eV, the lowest energy that is looked at, so no onset is given.", "At 633 nm, depending on the polarisation, the reflectance runs from 60 to 67%, a contrast of 8 points by the unrounded values.", "The absorption of a small sphere of it in water has no strong, clear peak between 0.5 and 5 eV, but rises to 71 μm² per μm³ by 5 eV. The sphere's plasmon needs ε₁ near −3.5 and a small ε₂.", "From 0.88 eV to 1.24 eV, ε₁ is negative for one polarisation and positive for another, and that is the widest of several such stretches. But to count as hyperbolic it has to be larger in size than ε₂ in both, and no such range is 0.05 eV wide. Within that stretch it comes nearest at 1.04 eV, where ε is −7.4 + 46i along c and 5.0 + 53i along b."]}, "run_times": {"this_property": ["r²SCAN single point with independent-particle optics (11 atoms, 432 k-points, 177 bands, k·p interpolation between the k-points): 1.9 min on 16 vCPUs (Intel Xeon)."]}}